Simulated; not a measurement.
{"formula": "LaPdAuIn2", "space_group": "P4/nmm", "property": "Bader charges", "method": {"name": "r²SCAN, with Bader's analysis of the density", "program": "our DFT code", "known_error": "In our tests on over 100 crystals, our DFT code's and VASP's mean charges of an element differed by 0.01 e in the median, and by about 0.3 e at most, in perchlorates, where our DFT code's match a calculation with all the electrons."}, "notes": ["Sites are numbered by element in the order of the structure's list, and are given only where an element's atoms differ by 0.05 e or more.", "A Bader charge is not an oxidation state: in a salt it's usually smaller, and in an alloy it also counts how the atoms share the space.", "Our own script averages the atoms' charges, and gives any maximum of the density on a bond between two like atoms of a non-metal or metalloid to those atoms.", "Electrons between the atoms, as in an electride, count as an atom's unless the density has a maximum there.", "The values leave out spin–orbit coupling."], "values": {"mean_charges_e": {"La": 1.64, "Pd": -0.87, "Au": -1.34, "In": 0.28}, "charges_of_unlike_sites_e": {"In1": 0.31, "In2": 0.25}, "mean_basin_volumes_Å3": {"La": 24.3, "Pd": 22.9, "Au": 28.7, "In": 21.0}}, "structure": {"origin_choice": 2, "cell": {"a": 4.63, "c": 11.001}, "sites": [["La", "2c", 0.25, 0.25, 0.2393], ["Pd", "2a", 0.75, 0.25, 0], ["Au", "2c", 0.25, 0.25, 0.6411], ["In", "2b", 0.75, 0.25, 0.5], ["In", "2c", 0.25, 0.25, 0.8838]], "relaxed_in": "r²SCAN", "starting_structure": "a calculated one from the Open Quantum Materials Database"}, "ground_state": {"method": "r²SCAN", "program": "our DFT code", "energy_above_hull_meV_per_atom": 38, "magnetic_order": "none"}, "run_times": {"this_property": ["Our DFT code, r²SCAN single point with Bader charges (10 atoms, 384 k-points): 39 s on 4 vCPUs (Intel Xeon)."]}}